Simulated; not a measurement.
{"formula": "La3Co7B2", "space_group": "C2/m", "property": "electric field gradients and quadrupole couplings", "method": {"name": "r²SCAN", "program": "dft", "known_error": "In our tests on 74 crystals, none a known magnet or with a U, 83 quadrupole couplings lay typically 10% from the measured ones, but small ones can be far off, and in four salts with nearly degenerate d orbitals Fe's Mössbauer splittings were mostly 1.6 to 3 times too large."}, "notes": ["The gradients are for atoms at rest. Vzz is the tensor's principal value of largest size. A coupling is the size of eQVzz/h, for the isotope's tabulated quadrupole moment Q (Stone, IAEA, INDC(NDS)-0833, 2021). A site's number counts its element's sites in the structure's order.", "The gradients are those of the magnetic state, whose order, uneven filling of the orbitals or slight distortion can give a site a gradient or an asymmetry that the structure's symmetry forbids. Where it makes a site's atoms differ, the largest is given. An NQR line leaves out the hyperfine field of that order, which would split it.", "The remaining notes are on the crystal's structure and ground state.", "r²SCAN puts the magnetic metals Cr, Fe and Co too low in energy beside many of their compounds, so one that has been made can seem unstable, most of all where that element is among its competing phases.", "r²SCAN can give a metal moments that are too large, or that the real one lacks, and can choose the wrong order."], "values": {"sites": {"La1": {"Vzz_1e21_V_per_m2": 35.9, "asymmetry": 0.1, "isotope": "139La", "quadrupole_coupling_size_MHz": 179, "highest_NQR_line_MHz": 38.3}, "La2": {"Vzz_1e21_V_per_m2": -3.01, "asymmetry": 0.3, "isotope": "139La", "quadrupole_coupling_size_MHz": 15.0, "highest_NQR_line_MHz": 3.18}, "Co1": {"Vzz_1e21_V_per_m2": -4.58, "asymmetry": 0.63, "isotope": "59Co", "quadrupole_coupling_size_MHz": 46.5, "highest_NQR_line_MHz": 9.55}, "Co2": {"Vzz_1e21_V_per_m2": -3.74, "asymmetry": 0.52, "isotope": "59Co", "quadrupole_coupling_size_MHz": 38.0, "highest_NQR_line_MHz": 7.92}, "Co3": {"Vzz_1e21_V_per_m2": -2.77, "asymmetry": 0.38, "isotope": "59Co", "quadrupole_coupling_size_MHz": 28.1, "highest_NQR_line_MHz": 5.93}, "B": {"Vzz_1e21_V_per_m2": -0.34, "asymmetry": 0.21, "Vzz_axis": "at 47° to its shortest bond (to Co)", "isotope": "11B", "quadrupole_coupling_size_MHz": 0.331, "highest_NQR_line_MHz": 0.167}}}, "structure": {"cell": {"a": 9.286, "b": 5.143, "c": 7.898, "beta": 115.72}, "sites": [["La", "2a", 0, 0, 0], ["La", "4i", 0.1412, 0, 0.4364], ["Co", "2d", 0, 0.5, 0.5], ["Co", "4i", 0.4375, 0, 0.8089], ["Co", "8j", 0.1771, 0.2591, 0.8007], ["B", "4i", 0.3299, 0, 0.9897]], "relaxed_in": "r²SCAN", "starting_structure": "a guess, made by putting other elements into a known structure and scaling its cell"}, "ground_state": {"method": "r²SCAN", "program": "dft", "energy_above_hull_meV_per_atom": 119, "magnetic_order": "ferrimagnetic"}, "notes_on_the_results": {"notes": ["By Löwdin's projections, B's p orbital along the axis of Vzz holds 1.00 electrons, and the two across it 0.90 each on average. These counts move charge from anions to cations, so they compare only between sites with like neighbours, and to about 0.03 electron. In our tests an imbalance of under 0.2 electron followed the gradient poorly.", "At La1, La2, Co1, Co2 and Co3, a coarser mesh of k-points may change the gradient by up to a quarter, or by 0.04 × 10²¹ V/m² where it is small.", "The remaining notes are on the crystal's structure and ground state.", "The crystal's relaxation began in space group R-3m with 12 atoms in the primitive cell, and didn't keep that symmetry."]}, "run_times": {"this_property": ["r²SCAN single point with electric field gradients, 2 runs (12 atoms, spin-polarised): 2.1 min (540 k-points) and 4.0 min (1,176 k-points) on 16 vCPUs (Intel Xeon).", "r²SCAN single point (12 atoms, 784 k-points, spin-polarised): 2.3 min on 16 vCPUs (AMD EPYC).", "Together these used 2.3 vCPU-hours."]}}